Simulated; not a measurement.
{"formula": "AgCuAs2Se4", "space_group": "Fmm2", "property": "relaxed structure and formation energy", "method": {"name": "r²SCAN+rVV10", "program": "dft"}, "notes": ["The hull is built from a list of measured and predicted phases of these elements, in the same method. Most of those were relaxed by a learned potential and then loosely by DFT, which in a few left the potential's cell as it was.", "In our tests the cohesive energies of 22 transition metals missed by 0.4 eV per atom on average, and a compound carries its elements' errors in proportion.", "The states at the Fermi level are averaged over about 0.1 eV.", "A label such as Se1 counts that element's sites, in the structure's order.", "The formation energy is relative to fcc Ag, fcc Cu, grey As and trigonal Se.", "Our list of phases has no other structure of this formula, so none was compared.", "r²SCAN+rVV10 puts Cu's and Ag's filled d levels too high, so such a compound's gap is typically 0.6 to 1.1 eV too narrow, and can close."], "caution": "Some of these results are doubtful; see the notes after them.", "values": {"formation_energy_eV_per_atom": -0.046, "energy_above_hull_meV_per_atom": 105, "cohesive_energy_eV_per_atom": 3.08, "band_gap_eV": 0.0, "states_at_fermi_level_per_eV_per_atom": 0.19, "unenhanced_sommerfeld_coefficient_mJ_per_K2_per_mol_of_atoms": 0.45, "density_g_per_cm3": 6.42, "volume_Å3_per_atom": 20.61, "magnetic_order": "none", "dimensions_of_bonding": 3, "is_polar": true, "nearest_neighbours_Å": {"Cu–Se": 2.43, "As–Se": 2.54, "Ag–Se": 2.69}, "neighbours": {"Ag": "6 Se (2 at 2.69 and 4 at 2.92 Å) [AgSe₆ octahedron, angles 78 to 100°]", "Cu": "6 Se (2 at 2.43, 2 at 2.48 and 2 at 3.17 Å)", "As": "4 Se (2 at 2.54 and 2 at 2.66 Å)", "Se1": "1 Cu at 2.48 Å, 2 As at 2.54 Å and 1 Ag at 2.92 Å", "Se2": "2 Cu at 2.43 and 3.17 Å, 2 As at 2.66 Å and 2 Ag at 2.69 and 2.92 Å"}, "shortest_distances_of_other_pairs_Å": {"Ag–Cu": 3.84}, "lowest_mixture_of_other_formulas": [{"formula": "AgAsSe2", "space_group": "R-3", "share_of_atoms": 0.5, "formation_energy_eV_per_atom": -0.141, "structure_is_by_analogy": true}, {"formula": "Cu3AsSe4", "space_group": "I-42m", "share_of_atoms": 0.25, "formation_energy_eV_per_atom": -0.18, "structure_is_from": "the Materials Project"}, {"formula": "As2Se3", "space_group": "P2_1/c", "share_of_atoms": 0.156, "formation_energy_eV_per_atom": -0.137, "structure_is_from": "the Materials Project"}, {"formula": "CuAsSe", "space_group": "Pnma", "share_of_atoms": 0.094, "formation_energy_eV_per_atom": -0.159, "structure_is_from": "the Materials Project"}], "energy_above_that_mixture_meV_per_atom": 105}, "structure": {"cell": {"a": 7.817, "b": 10.579, "c": 7.977}, "sites": [["Ag", "4a", 0, 0, 0], ["Cu", "4a", 0, 0, 0.5183], ["As", "8b", 0.25, 0.25, 0.2434], ["Se", "8c", 0, 0.2274, 0.4441], ["Se", "8d", 0.2361, 0, 0.7164]], "relaxed_in": "r²SCAN+rVV10", "before_relaxation": {"source": "a calculated one from the Alexandria database", "space_group": "Fmm2", "cell": {"a": 8.732, "b": 9.246, "c": 9.957}, "sites": [["Ag", "4a", 0, 0, 0], ["Cu", "4a", 0, 0, 0.4966], ["As", "8b", 0.25, 0.25, 0.2439], ["Se", "8c", 0, 0.2337, 0.3785], ["Se", "8d", 0.2328, 0, 0.6323]]}}, "notes_on_the_results": {"notes": ["DFT reaches this structure both by itself and after a learned potential has taken the relaxation's first steps. No distortion of lower symmetry was looked for, except any that an order of spins or orbitals brings, so the crystal may be unstable against one.", "The crystal's relaxation moved far from the starting structure.", "Through its 6 Se, Ag shares edges with 4 Cu and 4 As, and corners with 4 Ag (Ag–Se–Ag 169°), 2 Cu and 4 As. Through its 6 Se, Cu shares edges with 4 Ag and 4 As, and corners with 2 Ag, 4 Cu (Cu–Se–Cu 171°) and 4 As. Through its 4 Se, As shares edges with 2 Ag and 2 Cu, and corners with 2 Ag, 2 Cu and 4 As (As–Se–As 101 to 170°).", "The CuAsSe in the mixture lies 3 meV per atom below a measured form, which is in space group Pbcn (COD 1528199).", "No lower state came from starting with parallel spins.", "It has no gap, as the valence and conduction bands overlap, by at least 0.45 eV."], "on_the_method": {"known_error": "On compounds with a large volume per atom in our tests, it missed measured formation enthalpies by 0.06 eV per atom and volumes by 1.7% on average. Its competing phases and elements may have used any of our builds. Put on one zero, their energies agreed within 0.13 meV per atom in nine of ten, but about one magnetic run in fifty ended in another state."}}, "run_times": {"relaxation_and_ground_state": ["The learned potential PET-MAD, first guess at the structure, which DFT may not use (8 atoms): 19 s on 4 vCPUs (Intel Xeon).", "r²SCAN+rVV10 single point, 5 runs (8 atoms): from 14 s (200 k-points, light settings) to 23 s (200 k-points, spin-polarised, light settings) on 4 vCPUs (AMD EPYC), summing to 97 s.", "r²SCAN+rVV10 single point (8 atoms, 600 k-points): 13 s on 16 vCPUs (AMD EPYC).", "r²SCAN+rVV10 relaxation, 4 runs (8 atoms): from 16 s (245 k-points, 7 steps) to 28 s (200 k-points, 11 steps) on 16 vCPUs (AMD EPYC), summing to 86 s.", "r²SCAN+rVV10 relaxation, 2 runs (8 atoms): 28 s (75 k-points, 6 steps) and 31 s (72 k-points, 8 steps) on 4 vCPUs (AMD EPYC).", "r²SCAN+rVV10 single point with band energies, 2 runs (8 atoms, 245 k-points): 19 s (bands at 280 k-points) and 42 s (bands at 727 k-points) on 16 vCPUs (AMD EPYC).", "r²SCAN+rVV10 single point with band energies, 2 runs (8 atoms, 245 k-points): 21 s (bands at 17 k-points) and 25 s (bands at 38 k-points) on 4 vCPUs (AMD EPYC).", "Together these used 57 vCPU-minutes."]}}